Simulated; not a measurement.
{"formula": "YPuS3", "space_group": "Pnma", "property": "relaxed structure and formation energy", "method": {"name": "r²SCAN", "program": "dft", "known_error": "On compounds of Pa to Cm in our tests, with or without rVV10, it missed over 50 measured formation enthalpies by 0.07 to 0.08 eV per atom and 147 volumes by 2.2% on average."}, "notes": ["A learned potential took the relaxation's first steps, and DFT finished it. No distortion of lower symmetry was looked for, except any that an order of spins or orbitals brings, so the crystal may be unstable against one.", "The values with spin–orbit coupling rest on a further run, with no atom moved and the spins started along c. All the others leave it out. With Pa to Cm we haven't tested the coupling's effect on the formation energy against measurement, and it can differ much between functionals and between programs.", "The hull is built from a list of measured and predicted phases of these elements, in the same method. Most of those were relaxed by a learned potential and then loosely by DFT, which in a few left the potential's cell as it was.", "In our tests the cohesive energies of 22 transition metals missed by 0.4 eV per atom on average, and a compound carries its elements' errors in proportion.", "In our tests the cohesive energies of Th to Cm missed by up to 1 eV per atom.", "The density takes Pu's mass number as 244.", "A label such as S1 counts that element's sites, in the structure's order.", "Our list of phases has no other structure of this formula, so none was compared.", "A partly filled 5f shell has several states in r²SCAN, and a calculation can end in one that is up to 0.1 eV per atom above the lowest, with another gap and another ranking of the magnetic orders.", "The moments on plutonium are the spins alone, without the orbital moment, which opposes the spin and is usually as large or larger. The real moments on plutonium, and their order, may be quite different, or they may vanish. With five 5f electrons plutonium's real moment is about 1 μB at most, and with six it is zero, so a larger spin here doesn't mean a larger real moment.", "Plutonium has no stable isotope, so this crystal is radioactive.", "Its two gaps alone don't show whether spin–orbit coupling has inverted the bands.", "With spin–orbit coupling a gap in r²SCAN is usually too narrow, unless the bands are inverted, so it needn't be nearer the real one than the gap without.", "r²SCAN can choose the wrong magnetic order, or give one to a crystal that really has none."], "caution": "Some of these results are doubtful; see the notes after them.", "values": {"formation_energy_eV_per_atom": -2.286, "energy_above_hull_meV_per_atom": 2, "cohesive_energy_eV_per_atom": 5.53, "band_gap_eV": 0.29, "gap_is_direct": true, "least_direct_gap_eV": 0.29, "density_g_per_cm3": 6.41, "volume_Å3_per_atom": 22.24, "magnetic_order": "ferromagnetic", "kind_of_order_is_decided_in_this_method": false, "net_moment_μB_per_formula_unit": 5.0, "formation_energy_with_spin_orbit_eV_per_atom": -2.269, "band_gap_with_spin_orbit_eV": 0.16, "dimensions_of_bonding": 3, "is_polar": false, "nearest_neighbours_Å": {"Y–S": 2.76, "Pu–S": 2.77}, "neighbours": {"Y": "7 S at 2.76 to 2.91 Å", "Pu": "8 S at 2.77 to 3.24 Å", "S1": "3 Y (2 at 2.76 and 1 at 2.91 Å) and 2 Pu at 2.93 Å", "S2": "4 Pu (2 at 2.77 and 2 at 2.89 Å) and 1 Y at 2.82 Å", "S3": "3 Y (2 at 2.76 and 1 at 2.89 Å) and 2 Pu at 2.93 and 3.24 Å"}, "shortest_distances_of_other_pairs_Å": {"Y–Pu": 3.91, "Pu–Pu": 3.91, "Y–Y": 3.96}, "lowest_mixture_of_other_formulas": [{"formula": "Pu2S3", "space_group": "Pnma", "share_of_atoms": 0.5, "formation_energy_eV_per_atom": -2.167, "structure_is_by_analogy": true}, {"formula": "Y2S3", "space_group": "Ia-3", "share_of_atoms": 0.5, "formation_energy_eV_per_atom": -2.408, "structure_is_by_analogy": true}], "energy_above_that_mixture_meV_per_atom": 2}, "structure": {"cell": {"a": 7.425, "b": 3.962, "c": 15.118}, "sites": [["Y", "4c", 0.2366, 0.25, 0.0407], ["Pu", "4c", 0.3669, 0.25, 0.7904], ["S", "4c", 0.1243, 0.25, 0.4331], ["S", "4c", 0.35, 0.25, 0.2185], ["S", "4c", 0.4862, 0.25, 0.6055]], "relaxed_in": "r²SCAN", "before_relaxation": {"source": "a calculated one from the Alexandria database", "space_group": "Pnma", "cell": {"a": 7.325, "b": 3.935, "c": 15.107}, "sites": [["Y", "4c", 0.2359, 0.25, 0.0422], ["Pu", "4c", 0.3609, 0.25, 0.7922], ["S", "4c", 0.1238, 0.25, 0.4322], ["S", "4c", 0.3535, 0.25, 0.2204], ["S", "4c", 0.4896, 0.25, 0.6069]]}}, "notes_on_the_results": {"notes": ["Through its 7 S, Y shares a face with 1 Pu, edges with 6 Y and 4 Pu, and corners with 5 Pu. Through its 8 S, Pu shares faces with 1 Y and 4 Pu, edges with 4 Y, and corners with 5 Y and 4 Pu.", "The formation energy is relative to hcp Y (ferromagnetic in r²SCAN, unlike the real metal; the moments lower that metal by about 40 meV per Y atom), distorted δ-Pu (not its usual form, antiferromagnetic in r²SCAN, unlike the real metal) and orthorhombic S₈.", "The Y₂S₃ in the mixture lies 9 meV per atom below a measured form, which is in space group P2_1/m (COD 4030479).", "The magnetic order is undecided, since the lowest states are too close to rank with confidence.", "The gap depends on the order: in r²SCAN and on the same k-points, another state, with opposed spins and no net moment, has a gap that is 0.13 eV wider.", "The band gap is direct, at Γ. Both edges of the gap belong to the majority spin. The valence bands are as high at a point near k = (0.17, 0, 0), to within 0.01 eV. r²SCAN puts the filled 5f levels of plutonium too high and the empty ones too low, so the real gap may be much wider than r²SCAN's. Here k is in the reciprocal axes of the conventional cell."]}, "run_times": {"relaxation_and_ground_state": ["The learned potential PET-OMat, first guess at the structure, which DFT may not use (20 atoms): 8 s on 4 vCPUs (Intel Xeon).", "r²SCAN single point, 6 runs (20 atoms, spin-polarised): from 2.5 min (30 k-points, light settings) to 4.2 min (24 k-points) on 4 vCPUs (Intel Xeon), summing to 20 min.", "r²SCAN single point, 12 runs (spin-polarised): from 27 s (20 atoms, 30 k-points, light settings) to 6.7 min (80 atoms, 24 k-points, light settings) on 16 vCPUs (Intel Xeon), summing to 21 min.", "r²SCAN relaxation (20 atoms, 40 k-points, spin-polarised, 8 steps): 8.1 min on 16 vCPUs (Intel Xeon).", "r²SCAN single point with band energies, 3 runs (20 atoms, spin-polarised): from 82 s (30 k-points, bands at 19 k-points) to 2.6 min (100 k-points, bands at 12 k-points) on 16 vCPUs (Intel Xeon), summing to 6.6 min.", "r²SCAN+SOC single point with band energies, 2 runs (20 atoms, 30 k-points): 11 min (bands at 19 k-points) and 16 min (with a search for the band edges over many further k-points) on 16 vCPUs (Intel Xeon).", "Together these used 18 vCPU-hours."]}}